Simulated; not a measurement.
{"formula": "Sr2YCu2MnO7", "space_group": "Ima2", "property": "magnetic ordering temperature, exchange couplings and magnons", "method": {"name": "r²SCAN linear response, with a classical Monte Carlo", "program": "The DFT code and UppASD 6.0.2"}, "notes": ["These values belong to the calculated collinear order, which may well not be the real one, and another order would have others.", "The spins are turned slightly, with all the electrons free to relax, and the energy is mapped on E = −Σ J e·e over pairs of unit vectors, so a positive J favours parallel spins.", "The response leaves out the U with which the crystal was relaxed.", "The model leaves out anisotropy, which can hold a collinear order against a small gain.", "The Curie–Weiss temperature is much rougher than an ordering temperature, and can have the wrong sign where couplings compete.", "A coupling's neighbours are the number of such pairs that an atom of its first site has, on average.", "An element's sites are numbered as they come in the structure.", "The remaining notes are on the crystal's structure and ground state.", "In our tests on ten oxides and oxychlorides of divalent Cu, the gap in r²SCAN with a U missed measured ones by 0.4 eV on average, and was from 1.0 too narrow to 0.4 too wide.", "r²SCAN+U can choose the wrong magnetic order, or give one to a crystal that really has none.", "Where Cu is beyond divalent, the gap and the moments can be false: r²SCAN with a U gave both to LaCuO₃, whose films are paramagnetic metals (Wang et al., arXiv:2504.07369, 2025)."], "caution": "Some of these results are doubtful; see the notes after them.", "values": {"curie_temperature_K": null, "mean_field_temperature_K": null, "curie_weiss_temperature_K": -18, "model_keeps_the_order": false, "magnon_bandwidth_meV": null, "mean_spins_with_what_they_induce_μB": {"Cu": 0.65, "Mn": 4.0}, "chief_couplings": [{"pair": "Cu–Cu", "distance_Å": 3.33, "neighbours": 1, "spins": "opposed", "J_meV": -2.7}, {"pair": "Cu–Cu", "distance_Å": 3.82, "neighbours": 4, "spins": "opposed", "J_meV": -20.4}, {"pair": "Cu–Cu", "distance_Å": 5.4, "neighbours": 4, "spins": "parallel", "J_meV": 5.3}, {"pair": "Cu–Cu", "distance_Å": 7.63, "neighbours": 4, "spins": "parallel", "J_meV": -4.6}, {"pair": "Cu–Cu", "distance_Å": 8.54, "neighbours": 8, "spins": "opposed", "J_meV": -1.2}, {"pair": "Mn–Mn", "distance_Å": 3.35, "neighbours": 2, "spins": "parallel", "J_meV": 3.7}, {"pair": "Mn–Mn", "distance_Å": 5.4, "neighbours": 2, "spins": "parallel", "J_meV": -2.3}, {"pair": "Mn–Mn", "distance_Å": 5.4, "neighbours": 2, "spins": "parallel", "J_meV": -0.2}, {"pair": "Cu–Mn", "distance_Å": 4.15, "neighbours": 1, "spins": "half opposed", "J_meV": -0.8}]}, "structure": {"cell": {"a": 23.177, "b": 5.398, "c": 5.399}, "sites": [["Sr", "8c", 0.1489, 0.0068, 0], ["Y", "4a", 0, 0, 0.0026], ["Cu", "8c", 0.0719, 0.5007, 0.0023], ["Mn", "4b", 0.25, 0.5668, 0.0448], ["O", "4b", 0.25, 0.5936, 0.3975], ["O", "8c", 0.0624, 0.2469, 0.7556], ["O", "8c", 0.0623, 0.7474, 0.7497], ["O", "8c", 0.1723, 0.007, 0.4962]], "relaxed_in": "r²SCAN+U (U = 3 eV on Cu and 1.7 eV on Mn)", "starting_structure": "a calculated one from the Materials Project"}, "ground_state": {"method": "r²SCAN+U", "program": "dft", "energy_above_hull_meV_per_atom": 74, "magnetic_order": "ferrimagnetic"}, "notes_on_the_results": {"notes": ["In this calculation it is an insulator, with a gap of 0.40 eV. That is judged on a k-mesh, between whose points so narrow a gap may close. The moment on O1 (0.13 μB) counts as induced, and not as a spin. Induced moments are by Hirshfeld's partitioning.", "All of one atom's couplings add up to: Cu +103, Mn +1.00 meV. In such a sum each counts as positive where it favours this order. The model fades them out between 7 and 14 Å, and each sum is of the faded ones, though the chief couplings are given whole. In the model, parallel spins lie 65 meV per spin above this order, with the structure held.", "Cooled in UppASD, the model ends in a spiral or canted state, 1.0 meV per spin below this order. That gain is 2.9% of the cooled state's energy. In that state the Mn–Mn pairs at 3.35 Å that are parallel in this order have a mean cosine of +0.50, and the Mn–Mn pairs at 5.40 Å that are parallel in this order have a mean cosine of −0.75.", "In a classical Monte Carlo (UppASD) the cooled state orders at 230 K, against 399 K in mean field. Since that state isn't the collinear order that was calculated, neither of its temperatures is given as a value. In one direction its order has next to no stiffness, since its layers or chains are hardly coupled or since couplings cancel, and a lone layer or chain of such spins never quite orders. So the Monte Carlo's figure is only an estimate: the temperature at which the order spreads across the finite sample that was simulated, or across one of its layers. Whether and where the real crystal orders would depend on its anisotropy and on quantum fluctuations, which are left out. In a ferrimagnet the Curie–Weiss temperature describes only the susceptibility far above the transition, and says little about the transition itself.", "The response is on a k-mesh of 72 points, with a smearing of 0.05 eV.", "With the same couplings, quantum spins that all had one S would have mean-field and Curie–Weiss temperatures (S + 1)/S times as large as these classical ones. But the model's moments differ in size, and if the real spins do too, no such factor holds.", "For Cr, Mn, Fe and Ni, r²SCAN's couplings are usually too strong (judging by Alaei et al., arXiv:2504.15764). Classical spins order too low, which partly hides that in the temperature.", "On Cu, r²SCAN's magnons are probably too high, as Sr₂CuO₂Cl₂'s are by nearly half."]}, "run_times": {"this_property": ["r²SCAN single point (26 atoms, 48 k-points, spin-polarised, light settings): 38 s on 16 vCPUs (AMD EPYC).", "r²SCAN single point with exchange couplings (26 atoms, 72 k-points, spin-polarised): 4.8 min on 16 vCPUs (AMD EPYC).", "UppASD, classical Heisenberg Monte Carlo temperature scan with the model's ground state (6 spins and 600 couplings per cell, supercells of some thousands of spins): 7.1 min on 2 vCPUs (AMD EPYC).", "Together these used 1.7 vCPU-hours."]}}